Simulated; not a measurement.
{"title": "A matched pair for the selective deposition of HfO₂: HfCl₄, with HexSH as the inhibitor, on Cu(111) and on SiO₂", "precursor": "HfCl₄ [hafnium tetrachloride]", "inhibitor": "HexSH [hexanethiol]", "co-reactant": "H₂O [water]", "series": ["Selective deposition: HfCl₄ [hafnium tetrachloride], after each inhibitor, on two surfaces. The first is bare Cu(111), and the second is amorphous SiO₂ with 4.1 OH per nm²"], "method": "Plane-wave PAW DFT, on periodic slabs. Learned potentials quenched any glass and proposed the poses and paths, and r²SCAN+rVV10 refined the lowest, so it gives the structures, bond lengths and charges. The other functionals' energies are single points on those structures, with hybrids only where the slab has a gap. A lower pose or path may exist, and only a few sorts of first reaction were searched. On a layer those were up to three sorts at what is left of the surface, and one attack on the inhibitor.", "known_errors": "Such calculations failed our test of whether they predict a measured selectivity. A kinetic rule, which we fixed beforehand, turned their energies into a call of growth on one surface, on the other, or with no selectivity. It was right for 22 of 50 published cases (44%), where always saying “no selectivity” is right for 25. Of the 25 selective cases it got 6 and had 3 backwards, and it called 9 of the other 25 selective. Where all the functionals agreed it was right for 19 of 38. On 24 further cases it got 11, as does that same guess. This tests the slabs, the energies and that rule together, and says nothing of any one energy's accuracy. The simpler comparisons of rates that are given here weren't tested themselves, and neither they nor the methods' agreement should be read as a forecast of whether or where a film grows. Each surface is one small, ideal patch, which is taken to stay as it is. A rate is that of the most reactive site that was found, however scarce, so a face with few such sites can seem as reactive as one with many. Steps, grain boundaries, dirt, later reactions, the precursor's decomposition in the gas and the growth of nuclei are left out, so a ratio of first steps' rates isn't a film's selectivity. This method's transition states missed our check against measurements: r²SCAN+rVV10 put 18 of 19, mostly of small molecules on silicon and metals, lower against the gas than experiments do, and was off by 0.38 eV on average (76% of their mean size, or 3.7 decades in a rate at 250 °C), and rev-vdW-DF2 by 0.30 eV (59%). A second check judged r²SCAN+rVV10's mean errors by pass marks that we fixed beforehand. Its measurements are mostly of small molecules, and its desorptions mostly of weakly bound ones, near 200 K. The 55 free-energy barriers to desorption from metals were 22% off, mostly too high, which passes, but is no better than guessing one value for all (rev-vdW-DF2 was 30% off, mostly too low, and misses). Without Au and Ag r²SCAN+rVV10's error is 32%, which would miss. The 31 on bare oxides and graphite were 18% off, which passes (rev-vdW-DF2 was 29% off, and misses). The 20 prefactors of desorption were 1.5 decades off, mostly too high, which only just passes, but is no better than guessing one value for all. The 16 free-energy barriers to a first reaction on metals were 26% off, mostly too low, which misses (rev-vdW-DF2 was 26% off, mostly too low, and misses). The 14 free-energy barriers to a layer's decomposition on metals were 51% off, mostly too high, which misses, and is no better than guessing one value for all (rev-vdW-DF2 was 50% off, and misses). The worst was four times too high, in a perfect layer that left its fragments no free site, and 3 more layers gave no value. The 10 chances that a precursor reacts at a collision were 4.2 decades off, too high in 8, which misses, and is no better than guessing one value for all (rev-vdW-DF2 was 4.0 decades off, too high in 8, and misses). About half of those references are our estimates from the dose that saturates a face, whereas the calculation is for its best site. The 12 chances that H₂ or CH₄ reacts at a collision with a metal were 1.6 decades off, too high in 12, which passes (rev-vdW-DF2 was 1.0 decades off, too high in 10, and passes). The 43 full layers' densities were 27% off, which misses. On metals the outcome was right for 42 of 43 molecules that react on heating, and 18 of 27 that leave whole, which misses. Another 5 of its slowest cases hadn't ended. No rate was checked for a precursor of Mo, Ru or Hf, on a native oxide, or for any precursor on a layer. The SiO₂ slab isn't in its lowest form. The values here count from the slab as it was prepared, unless they say otherwise.", "definitions": "Energies are electronic ones, in eV, with no zero-point term. A binding energy, a top and a reaction energy count from the surface and the molecule apart, and are negative where they lie lower. A reaction's top is its highest saddle, or what stands in for one, and its products may lie higher still. Its barrier is that top above the whole molecule's bound state, as it's given. No barrier was searched between that state and the gas or a path's start, so the desorption barrier is taken as the binding's size. A reaction's values are those of the site where its path was followed, and its product may lie lower at another. A table of the fastest reaction's rates takes each method's own fastest at each temperature. But on a layer each reaction's way in from the gas was followed too, and gives the top where it's the harder step. A layer's loss counts from the intact layer, with any co-reactant apart. It's that of one of the better-held molecules, so a weaker one may go sooner, and the last ones later. A method that has no value for it is given r²SCAN+rVV10's in the fates. Those and the uptakes are a freshly dosed layer's, before any co-reactant. A star marks what is bound to the surface, and ·H a molecule or ligand that has taken up a hydrogen.", "rates": {"about": "Rates are by transition-state theory, from each named method's energies on r²SCAN+rVV10's structures, with a value for each temperature. The spread is the range of the methods' logarithms. rev-vdW-DF2 and optB88-vdW are close kin, so their agreement shows little. Gases are ideal, with their translation, rigid rotation, symmetry number and spin. Calculated vibrations are r²SCAN+rVV10's harmonic ones, of the whole molecule and of the surface's light atoms that it engages. A small imaginary one counts as real, and any under 50 cm⁻¹ is raised to that. Vibrations from the clean face are r²SCAN+rVV10's harmonic ones for the same sort of state without the inhibitor, so they leave out any entropy that crowding takes. Estimated vibrations come from a rule of ours, which turns a gas's rigid motions into soft vibrations and is fitted to calculated ones, so their prefactors are only typical ones. On 919 calculated states, most of them outside that fit, it misses the free energy's thermal part by 12% on average (about 13-fold in a rate at 280 °C), and by far more with bulky ligands, so it's shifted to match a like calculated state where there is one. Every site is taken to cover 0.2 nm², to match the calculated one, to ignore its neighbours and to trap each molecule that strikes it while it's empty. Desorption follows from that by detailed balance. “At once” marks a constant over kT/h, about 10¹³ s⁻¹, where this theory fails and no spread is given. A reaction's rate is how fast an unreacted site is converted for good, if that were its only reaction. A product can fall back until its by-product leaves, or until a further step uses it up, which is assumed to take a second. Only the time that a site spends unreacted is counted, so a rate can exceed that step's. A layer's group that leaves as a molecule counts as lost only once it's in the gas. An H atom that splits off an arriving molecule on a metal is assumed not to return. The rate includes the wait for a molecule, so it can't exceed the collisions, and methods that all reach that limit may still differ on the barrier. Tunnelling, other conformers and a weakly bound molecule's free gliding are left out, so the spread isn't the whole error. These are single steps on an ideal face, and not rates of growth.", "celsius": [150, 250, 350], "pressures_Pa": {"precursor": 10, "inhibitor": 100, "co-reactant": 100}}, "surfaces": {"Cu(111)": {"is": "bare Cu(111)", "work_function_eV": {"r²SCAN+rVV10": 4.93}}, "SiO₂": {"is": "amorphous SiO₂ with 4.1 OH per nm²", "note": "This is one patch of 1.5 nm² of one glass, whose sites differ from each other and from other patches'. It has strained small rings, and hollows about 5 Å deep.", "slab's_band_edges_from_the_vacuum_eV": {"r²SCAN+rVV10": {"highest_filled": -8.15, "lowest_empty": -1.93}, "HSE06-D3(BJ)": {"highest_filled": -9.09, "lowest_empty": -1.75}}}}, "precursor_on_the_clean_surfaces": {"Cu(111)": {"cell": "0.88 nm², 64 atoms before the gas, 4×4 k-points and 510 eV", "whole_molecule": {"held_by": "4 bonds between its Hf and the face's Cu and 3 bonds between its Cl and the face's Cu", "shortest_distances_Å": {"its Hf to the face's Cu": 2.51, "its Cl to the face's Cu": 2.43}, "its_most_stretched_bond": "Hf–Cl, by 8%", "bader_charge_of_the_bound_molecule_e": -0.3, "binding_energy_eV": {"r²SCAN+rVV10": -1.24, "rev-vdW-DF2": -0.72, "optB88-vdW": -0.78, "spread": "0.52 eV (42%)"}, "vibrations": "calculated", "desorption": {"log10_prefactor_per_second_at_250_C": 16.5, "log10_rate_constant_per_second": {"r²SCAN+rVV10": [3.0, 5.6, 7.4], "rev-vdW-DF2": [9.2, 10.6, 11.6], "optB88-vdW": [8.5, 10.1, 11.1], "spread": [6.2, 5.0, 4.2]}}}, "fastest_reaction_by_r²SCAN+rVV10_at_250_C": {"equation": "HfCl₄ → HfCl₃* + Cl*", "doubts": ["Some of these results are doubtful; see the notes after them."], "sort": "scission of its Hf–Cl bond", "lengths_at_its_top_Å": {"Hf–Cl, parting": 2.95}, "bader_charge_of_the_gas's_atoms_at_its_end_e": -0.21, "reaction_energy_eV": {"r²SCAN+rVV10": -1.19, "rev-vdW-DF2": -0.71, "optB88-vdW": -0.77, "spread": "0.48 eV (40%)"}, "vibrations": "calculated", "log10_prefactor_per_second_at_250_C": 12.8, "notes_on_the_results": {"doubts": ["By r²SCAN+rVV10 at 250 °C its product mostly falls back, so its rate rests on the assumed further step, and would be higher if that is quicker, as when its parts move apart on the metal or one of them desorbs."]}}}, "SiO₂": {"cell": "1.45 nm², 101 atoms before the gas, 1×1 k-points and 540 eV", "whole_molecule": {"held_by": "2 bonds between its Hf and the face's O and 2 hydrogen bonds between its Cl and the face's H", "shortest_distances_Å": {"its Hf to the face's O": 2.32, "its Cl to the face's H": 2.36}, "its_most_stretched_bond": "Hf–Cl, by 6%", "bader_charge_of_the_bound_molecule_e": -0.04, "binding_energy_eV": {"r²SCAN+rVV10": -1.32, "rev-vdW-DF2": -1.03, "optB88-vdW": -1.28, "HSE06-D3(BJ)": -1.36, "ωB97M-V": -1.44, "spread": "0.41 eV (31%)"}, "vibrations": "calculated", "desorption": {"log10_prefactor_per_second_at_250_C": 17.4, "log10_rate_constant_per_second": {"r²SCAN+rVV10": [3.0, 5.7, 7.6], "rev-vdW-DF2": [6.4, 8.5, 9.9], "optB88-vdW": [3.5, 6.2, 8.0], "HSE06-D3(BJ)": [2.5, 5.4, 7.3], "ωB97M-V": [1.6, 4.6, 6.7], "spread": [4.8, 3.9, 3.2]}}}, "fastest_reaction_by_r²SCAN+rVV10_at_250_C": {"equation": "O–H* + HfCl₄ → O–HfCl₃* + HCl", "sort": "exchange of its Cl with the face's O–H", "lengths_at_its_top_Å": {"O–H, parting": 1.39, "H–Cl, forming": 1.43, "Hf–O, forming": 2.1}, "reaction_energy_with_the_by_product_in_the_gas_eV": {"r²SCAN+rVV10": -0.56, "rev-vdW-DF2": -0.43, "optB88-vdW": -0.59, "HSE06-D3(BJ)": -0.66, "ωB97M-V": -0.67, "spread": "0.24 eV (43%)"}, "desorption_barrier_of_the_by_product_eV": {"r²SCAN+rVV10": 0.5, "rev-vdW-DF2": 0.4, "optB88-vdW": 0.49, "HSE06-D3(BJ)": 0.43, "ωB97M-V": 0.49, "spread": "0.10 eV (20%)"}, "vibrations": "calculated", "log10_prefactor_per_second_at_250_C": 12.5}}}, "inhibitor_on_the_clean_surfaces": {"Cu(111)": {"cell": "0.88 nm², 64 atoms before the gas, 4×4 k-points and 510 eV", "doubts": ["Some of these results are doubtful; see the notes after them."], "whole_molecule": {"held_by": "1 bond between its S and the face's Cu", "shortest_distances_Å": {"its S to the face's Cu": 2.31}, "bader_charge_of_the_bound_molecule_e": 0.02, "binding_energy_eV": {"r²SCAN+rVV10": -1.39, "rev-vdW-DF2": -1.09, "optB88-vdW": -1.22, "spread": "0.30 eV (22%)"}, "vibrations": "calculated", "desorption": {"log10_prefactor_per_second_at_250_C": 18.1, "log10_rate_constant_per_second": {"r²SCAN+rVV10": [2.3, 5.3, 7.4], "rev-vdW-DF2": [5.8, 8.2, 9.8], "optB88-vdW": [4.3, 6.9, 8.7], "spread": [3.5, 2.9, 2.4]}}}, "fastest_reaction_by_r²SCAN+rVV10_at_250_C": {"equation": "HexSH → C₆H₁₃S* + H*, by S–H scission", "doubts": ["Some of these results are doubtful; see the notes after them."], "sort": "scission of its S–H bond", "lengths_at_its_top_Å": {"S–H, parting": 1.67}, "bader_charge_of_the_gas's_atoms_at_its_end_e": -0.72, "vibrations": "calculated", "log10_prefactor_per_second_at_250_C": 13.3, "notes_on_the_results": {"doubts": ["Its reaction energy is that of a lower form of the product, to which no way was calculated."]}}, "other_reactions": [{"equation": "HexSH → SH* + C₆H₁₃*", "doubts": ["Some of these results are doubtful; see the notes after them."], "notes_on_the_results": {"doubts": ["At 250 °C its product mostly falls back.", "On its path the molecule comes near its periodic image, so the values include that contact."]}}], "notes_on_the_results": {"doubts": ["The bound molecule comes within 2.5 Å of its periodic image, so its energy includes that contact."]}}, "SiO₂": {"cell": "1.45 nm², 101 atoms before the gas, 1×1 k-points and 540 eV", "whole_molecule": {"held_by": "2 hydrogen bonds between its S and the face's H", "shortest_distances_Å": {"its S to the face's H": 2.21}, "bader_charge_of_the_bound_molecule_e": 0.09, "binding_energy_eV": {"r²SCAN+rVV10": -1.04, "rev-vdW-DF2": -0.99, "optB88-vdW": -1.29, "HSE06-D3(BJ)": -1.16, "ωB97M-V": -1.05, "spread": "0.30 eV (29%)"}, "vibrations": "calculated", "desorption": {"log10_prefactor_per_second_at_250_C": 17.9, "log10_rate_constant_per_second": {"r²SCAN+rVV10": [6.9, 9.0, 10.4], "rev-vdW-DF2": [7.5, 9.6, 10.9], "optB88-vdW": [3.9, 6.6, 8.4], "HSE06-D3(BJ)": [5.4, 7.8, 9.4], "ωB97M-V": [6.8, 8.9, 10.4], "spread": [3.6, 3.0, 2.5]}}}, "fastest_reaction_by_r²SCAN+rVV10_at_250_C": {"equation": "OH* + HexSH → C₆H₁₃S* + H₂O", "sort": "condensation of its S–H with the face's O–H group", "lengths_at_its_top_Å": {"S–H, parting": 2.88, "Si–O, parting": 2.25, "H–O, forming": 0.98, "Si–S, forming": 2.16}, "reaction_energy_with_the_by_product_in_the_gas_eV": {"r²SCAN+rVV10": 0.34, "rev-vdW-DF2": 0.29, "optB88-vdW": 0.1, "HSE06-D3(BJ)": 0.15, "ωB97M-V": 0.29, "spread": "0.24 eV (71%)"}, "desorption_barrier_of_the_by_product_eV": {"r²SCAN+rVV10": 0.38, "rev-vdW-DF2": 0.35, "optB88-vdW": 0.39, "HSE06-D3(BJ)": 0.36, "ωB97M-V": 0.36, "spread": "0.04 eV (11%)"}, "vibrations": "calculated", "log10_prefactor_per_second_at_250_C": 12.3}, "other_reactions": [{"equation": "HexSH → C₆H₁₃S* + H*, by S–H scission, opening one of the face's Si–O bonds", "doubts": ["Some of these results are doubtful; see the notes after them."], "notes_on_the_results": {"doubts": ["At 250 °C its product mostly falls back.", "One of its bonds parts where no saddle was located, so its saddle is that of another stage.", "A path with a saddle 0.16 eV lower was passed over, for its poorer product or its other stages."]}}]}}, "inhibitor_layers": {"Cu(111)": {"form": "a layer of C₆H₁₃S from HexSH, held by S–Cu bonds (HexSH → C₆H₁₃S* + ½ H₂)", "molecules_in_the_cell": 9, "molecules_per_nm2": 6.1, "height_Å": 10.5, "bonds_to_the_face": {"S–Cu": {"for_each_molecule": 3.0, "mean_Å": 2.31}}, "share_of_the_face_hidden_from_above": 0.98, "widest_opening_from_above_Å": 0.4, "widest_opening_with_one_missing_Å": 2.4, "energy_of_adding_the_first_eV": {"r²SCAN+rVV10": -1.84, "rev-vdW-DF2": -1.42, "optB88-vdW": -1.51, "spread": "0.42 eV (23%)"}, "loss_by_heat": {"equation": "C₆H₁₃S* → C₆H₁₃* + S*", "doubts": ["Some of these results are doubtful; see the notes after them."], "reaction_energy_eV": {"r²SCAN+rVV10": 1.42, "rev-vdW-DF2": 1.31, "optB88-vdW": 1.26, "spread": "0.16 eV (11%)"}, "vibrations": "calculated and estimated", "log10_rate_of_crossing_its_top_per_molecule_per_second": {"r²SCAN+rVV10": [-5.2, -1.7, 0.7], "rev-vdW-DF2": [-3.7, -0.5, 1.7], "optB88-vdW": [-3.3, -0.2, 1.9], "spread": [1.9, 1.5, 1.2]}, "notes_on_the_results": {"doubts": ["By r²SCAN+rVV10 at 250 °C its product mostly falls back, so its rate of crossing is an upper limit on its decomposing by this path.", "In C₆H₁₃S* → C₆H₁₃* + S* nothing was followed to the gas. Its products lie where the path ended, which may be far above their lowest places. So the molecule may decompose nearly as fast as it crosses that top."]}}, "loss_by_H₂O": {"equation": "C₆H₁₃S* + H₂O → HexSH + OH*", "reaction_energy_with_the_by_product_in_the_gas_eV": {"r²SCAN+rVV10": 1.88, "rev-vdW-DF2": 1.76, "optB88-vdW": 2.02, "spread": "0.26 eV (14%)"}, "vibrations": "calculated", "log10_rate_per_molecule_per_second": {"r²SCAN+rVV10": [-12.5, -9.6, -7.8], "rev-vdW-DF2": [-12.7, -10.0, -8.1], "optB88-vdW": [-13.8, -9.7, -7.5], "spread": [1.3, 0.4, 0.6]}, "notes_on_the_results": {"doubts": ["This is of H₂O's binding. No bound state of the whole molecule was found."]}}}, "SiO₂": {"form": "a layer of C₆H₁₃S from HexSH, held by S–Si bonds, in place of some of the face's OH (HexSH + OH* → C₆H₁₃S* + H₂O)", "molecules_in_the_cell": 5, "molecules_per_nm2": 3.4, "height_Å": 5.7, "bonds_to_the_face": {"S–Si": {"for_each_molecule": 1.0, "mean_Å": 2.11}}, "share_of_the_face_hidden_from_above": 1.0, "widest_opening_from_above_Å": 0.2, "widest_opening_with_one_missing_Å": 3.3, "face's_protons_left_in_the_cell": {"O–H": 1}, "energy_of_adding_the_first_eV": {"r²SCAN+rVV10": -0.01, "rev-vdW-DF2": -0.03, "optB88-vdW": -0.29, "HSE06-D3(BJ)": -0.21, "ωB97M-V": -0.08, "spread": "0.28 eV"}, "notes_on_the_results": {"doubts": ["By r²SCAN+rVV10 this form wouldn't be taken up in 100 s at 100 Pa and then stay for a second, between 100 and 300 °C, so the layer may not form.", "At 200 °C, with the inhibitor at 100 Pa and what it gives off at 0.1 Pa, this layer's free energy is about 1.2 eV a cell above that of a layer of 1 molecule, by r²SCAN+rVV10 and a lone molecule's thermal terms. So it would fill only with more of the inhibitor, or less of that gas."]}}}, "precursor_on_a_full_layer": {"Cu(111)": {"note": "These take the layer as given, though r²SCAN+rVV10 doesn't show it to stay at 350 °C.", "whole_molecule": {"held_by": "no bond or hydrogen bond, going by distances", "shortest_distances_Å": {"its Hf to an inhibitor's H": 2.91}, "height_of_its_Hf_above_the_undisturbed_layer's_highest_heavy_atom_Å": 3.7, "bader_charge_of_the_bound_molecule_e": -0.02, "binding_energy_eV": {"r²SCAN+rVV10": -0.3, "rev-vdW-DF2": -0.25, "optB88-vdW": -0.39, "spread": "0.14 eV (47%)"}, "vibrations": "estimated", "desorption": {"log10_rate_constant_per_second": {"r²SCAN+rVV10": ["at once", "at once", "at once"], "rev-vdW-DF2": ["at once", "at once", "at once"], "optB88-vdW": ["at once", "at once", "at once"]}}}}, "SiO₂": "It wasn't calculated, since this layer isn't shown to stay at any of these temperatures, by any of the methods."}, "precursor_on_a_layer_with_one_molecule_missing": {"Cu(111)": {"note": "These take the layer as given, though r²SCAN+rVV10 doesn't show it to stay at 350 °C.", "not_searched": ["The products of scission of its Hf–Cl bond didn't keep their bonds as DFT relaxed them."], "whole_molecule": {"held_by": "no bond or hydrogen bond, going by distances", "shortest_distances_Å": {"its Cl to an inhibitor's H": 2.91}, "height_of_its_Hf_above_the_undisturbed_layer's_highest_heavy_atom_Å": 1.6, "bader_charge_of_the_bound_molecule_e": 0.01, "binding_energy_eV": {"r²SCAN+rVV10": -0.49, "rev-vdW-DF2": -0.43, "optB88-vdW": -0.65, "spread": "0.22 eV (45%)"}, "vibrations": "estimated", "desorption": {"log10_prefactor_per_second_at_250_C": 16.5, "log10_rate_constant_per_second": {"r²SCAN+rVV10": [12.0, 12.9, "at once"], "rev-vdW-DF2": [12.7, "at once", "at once"], "optB88-vdW": [10.0, 11.3, 12.1], "spread": [2.7, null, null]}}}}, "SiO₂": "It wasn't calculated, since this layer isn't shown to stay at any of these temperatures, by any of the methods."}, "comparison": {"about": "These are calculated steps on ideal slabs, and no forecast of whether or where a film grows, even where the methods agree. A rule that we built on such steps called 22 of 50 published cases of selective deposition rightly (44%), where always saying “no selectivity” gets 25. What follows comes from the same states as the rates above. The precursor's uptake is how often an empty site gains it for at least a second. Where the bound molecule stays that long, every collision is assumed to count, less any that a calculated saddle before that state turns back. Otherwise it's the collisions times the chance of its likeliest reaction that leaves its central atom there. It has a range where a product can fall back or carry that atom off, or where the whole molecule, if it ignored its neighbours, would fill most sites but leaves within a second, as the further step that uses that state up takes a second or no time. Where r²SCAN+rVV10 has a by-product leave within that second, its calculated exit is the further step, and gives no range. By our own criterion the inhibitor stays where a lone molecule takes the layer's form within 100 s at 100 Pa, and then can't return to the gas within a second. A form that loses an H to a metal, or an acidic one to a bare metallic nitride's N or a metal's adsorbed O (whose hop to the metal is assumed), stays instead unless it's over 0.2 eV uphill in free energy, with that H adsorbed or gone as H₂ at 0.1 Pa, and always where we lack the H's energy. The layer is then taken to be complete, unless heat removes one of its molecules, or takes one over the top of a scission on a metal (other than a β hydrogen's), within a second, which may only thin it, and the precursor then has no rate. Nor has it where a form that wouldn't last crosses such a top, or loses one of two fragments other than H, sooner than it returns to the gas. Otherwise, where no form stays the surface is taken to be clean, though a few molecules may still break there, and where only another form does, whose layer wasn't calculated, the precursor has no rate. A layer is full by our own cut-off on what a further molecule gains, and a missing molecule's site is as it was before the inhibitor came. Further bonds, cross-links and reactions of a molecule's leftover ligands are left out, and only a few sorts of loss were searched. A form that has given off a by-product is assumed not to return, though on a hydroxylated oxide it might, by taking a neighbouring OH's proton.", "the_inhibitor's_fate": {"Cu(111)": {"r²SCAN+rVV10": ["stays", "stays unless it decomposes", "may decompose"], "rev-vdW-DF2": ["stays", "stays unless it decomposes", "may decompose"], "optB88-vdW": ["stays", "stays unless it decomposes", "may decompose"]}, "SiO₂": {"r²SCAN+rVV10": ["reacts too slowly to stay", "reacts too slowly to stay", "reacts too slowly to stay"], "rev-vdW-DF2": ["reacts too slowly to stay", "reacts too slowly to stay", "reacts too slowly to stay"], "optB88-vdW": ["reacts too slowly to stay", "reacts too slowly to stay", "reacts too slowly to stay"], "HSE06-D3(BJ)": ["reacts too slowly to stay", "reacts too slowly to stay", "reacts too slowly to stay"], "ωB97M-V": ["reacts too slowly to stay", "reacts too slowly to stay", "reacts too slowly to stay"]}}, "log10_of_the_precursor's_uptake_on_Cu(111)_over_that_on_SiO₂": {"without the inhibitor": {"r²SCAN+rVV10": ["-3.0 to 0.0", "-5.5 to 0.0", "-7.1 to 0.0"], "rev-vdW-DF2": ["-8.7 to 0.1", "-9.8 to 0.4", "-10.1 to 0.9"], "optB88-vdW": ["-8.1 to 0.0", "-9.6 to 0.0", "-10.5 to 0.0"], "spread": [5.7, 4.3, 3.4]}}, "at_250_C": {"the inhibitor": "By r²SCAN+rVV10, on Cu(111) the inhibitor stays unless it decomposes, and on SiO₂ it reacts too slowly to stay. On Cu(111) heat breaks up a better-held molecule of the layer in very roughly 10^2 s (C₆H₁₃S* → C₆H₁₃* + S*, +1.4 eV), though its fragments lie so high, where its path ended, that they would nearly always rejoin. What that leaves can differ from the calculated gap. On Cu(111) no path was found for a loss by heat (C₆H₁₃S* → C₆H₁₂ + SH*), but its energy is only +1.8 eV, so heat may thin the layer.", "without the inhibitor": "By r²SCAN+rVV10, on Cu(111) the precursor is taken up by reacting (HfCl₄ → HfCl₃* + Cl*), at about 10^-1 s⁻¹, or at about 10^4 s⁻¹ if that product, which can fall back, is used up at once. On SiO₂ the precursor is taken up by reacting (O–H* + HfCl₄ → O–HfCl₃* + HCl), at about 10^4 s⁻¹. Its calculated uptake is left undecided between the two by all 3 methods."}}, "run_times": {"about": "Measured hours of all the calculations that this pair draws on, most of which other records share. A card is a GPU.", "programs": ["dft", "dft", "PET-MAD-S 1.6.0", "dft-python", "simple-dftd3 1.7"], "r²SCAN+rVV10": {"core_hours": 1451.9}, "rev-vdW-DF2": {"core_hours": 363.01}, "optB88-vdW": {"core_hours": 316.37}, "HSE06-D3(BJ)": {"core_hours": 0.16, "card_hours": 0.1}, "ωB97M-V": {"core_hours": 0.4, "card_hours": 0.23}, "searches, and other runs": {"core_hours": 817.56, "card_hours": 0.23}}}